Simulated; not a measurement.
{"material": "amorphous SiO₂/largely crystalline HfO₂ with an oxide layer of 50% Dy and 50% Sn", "family": "dipole layers between amorphous silica and largely crystalline hafnia", "design": {"dopant": "Sn", "codopant": "Dy", "share": 50}, "added_cations_1e14_per_cm2": {"Dy": 3.63, "Sn": 3.63}, "method": "Learned potentials made this structure. NEP89 quenched the two films, and PET-MAD relaxed them, and then, with every mass set to 25 u, melted the middle of the stack at 5000 K, held it at 3200 K for 4.5 ps, cooled it to 1400 K in 9 ps and then to 100 K, and relaxed it. r²SCAN in our DFT code at 500 eV (PAW, Γ point, dipole correction) then relaxed it for up to 12 steps, towards 0.12 eV/Å. Atoms tagged 0 stayed where the potentials put them, and those tagged 2 moved as one body. The undoped stacks' and crystalline oxides' values were calculated beforehand in our DFT code, with the same PAW files. A threshold shift is the vacuum step of a blank, which is the same stack with a layer of HfO₂, less this stack's. The learned potential is poor for open 4f shells, so it melted Y in place of Dy, and only the DFT relaxation tells the two apart. There Dy is trivalent, with its 4f electrons held in the core, so their levels are left out of the gap.", "check_against_measurements": "This method missed its check: for six elements, differences between mean shifts were 0.32 V off, where 0.25 was allowed and predicting no change gives 0.44. That supports a large change's direction, and not its size. The other quantities are unchecked. Measured with Dy alone, in other stacks: about −0.25 V from a 1 nm cap, of which an unknown share reached the interface (Van Elshocht et al., Journal of Vacuum Science and Technology B 27, 209, 2009). No measured shift was compared for Sn.", "limits": "There is no silicon channel, gate metal or fixed charge, and the layer was put at the interface by hand. The potentials have no explicit long-range electrostatics. PET-MAD's energies favour large dipoles more than r²SCAN's do, so it probably exaggerates differences between layers. The slab's free faces can set its gap. The melt's height is fixed by an assumed volume for each oxide, which the added thickness mostly repeats.", "note": "This is one small glass. Its step scatters from glass to glass by 0.6 to 1.2 V, depending on the layer, so only the mean of many is a prediction. A state's shares are as our DFT code divides it among the atoms, and another division would give other shares.", "caution": "Some of these results are doubtful; see the notes after them.", "zero_of_the_shifts": "The blank only adds HfO₂ to HfO₂, which should shift nothing, yet its vacuum step lies 0.26 ± 0.05 V from that of the stack with no layer, for an unknown cause. So the zero of these shifts is unsure by about that much, and those from the blank were mostly more negative than the measured ones. This layer's mean shift is negative from the blank and positive from the stack with no layer, so the calculation doesn't show which way it moves a threshold.", "threshold_shift_of_all_cells_V": {"mean": -0.231, "standard_error": 0.069, "cells": 121, "mean_from_the_stack_with_no_layer": 0.03}, "r2SCAN": {"vacuum_step_hafnia_less_silica_eV": -1.609, "slab_gap_eV": 3.215, "highest_filled_state_shares": {"O": 0.95, "Si": 0.04, "Hf": 0.0, "Sn": 0.0, "Dy": 0.01}, "lowest_empty_state_shares": {"O": 0.56, "Si": 0.02, "Hf": 0.14, "Sn": 0.27, "Dy": 0.02}, "threshold_shift_V": 0.257, "largest_force_left_eV_per_angstrom": 0.117, "dopants": {"Dy": {"effective_coordination_number": 5.07, "oxygen_bond_angstrom": 2.254, "share_of_its_oxygens_on_Si": 0.53, "share_of_its_oxygens_on_Hf": 0.41}, "Sn": {"effective_coordination_number": 4.78, "oxygen_bond_angstrom": 2.01, "share_of_its_oxygens_on_Si": 0.47, "share_of_its_oxygens_on_Hf": 0.42}}, "Si_O_Si_bridges": 38, "oxygens_on_one_Si": 19, "O_O_bonds": 0}, "structure_from_the_learned_potentials": {"cell_angstrom": [10.5, 10.5, 29.0], "elements": "O O O O Si O O Si O Si O Si O O O O O Si Si O O Si Si Si O Si O O O Si O O O Si Si O O O Si O Si O O Si O Si O O Si O O O O O Si O O O O O O Si O Si Si O O O Si O O Si O O Hf O O O O O Hf O Hf Hf O O O Hf Hf O Hf Hf O O Hf Hf O O O O O O O O O Hf O O Hf Hf O O O O O O O Hf O O O Hf Hf Hf O Hf Hf O O O Hf O O O Hf O O O Hf O Hf O Hf O Sn O O O Dy Dy Dy O O O Sn O O Sn O O O Dy O Sn O O", "tags": "1110101011001110101010100111111101010000011100000000000110011100111100011122121222121121222221111111221212212122121121211121112222122112211121221111111111111111111111", "positions_angstrom": [[3.508, 5.839, 11.494], [5.553, 3.464, 18.012], [7.09, 2.111, 12.045], [5.884, 2.443, 5.466], [9.472, 1.179, 16.327], [0.564, 1.267, 5.381], [4.54, 1.612, 12.01], [8.22, 1.629, 8.266], [7.87, 8.012, 9.876], [4.301, 5.127, 10.239], [4.979, 0.571, 7.232], [3.121, 4.092, 7.649], [1.752, 7.719, 12.2], [0.969, 9.282, 9.949], [7.069, 7.925, 12.485], [8.508, 2.124, 5.227], [4.521, 8.463, 14.949], [9.2, 8.319, 5.844], [1.35, 8.044, 9.03], [8.0, 7.351, 5.238], [5.623, 1.056, 9.72], [5.835, 0.018, 8.485], [3.144, 7.439, 11.466], [1.862, 1.843, 8.744], [3.276, 1.653, 5.598], [4.615, 7.633, 9.003], [8.404, 1.981, 9.784], [3.256, 4.928, 9.02], [9.122, 9.477, 11.719], [8.348, 8.109, 11.481], [8.464, 4.235, 11.146], [8.83, 5.811, 8.864], [7.012, 6.582, 7.515], [5.864, 1.703, 13.008], [3.934, 6.487, 6.136], [0.852, 6.597, 9.499], [9.583, 1.3, 7.463], [5.411, 6.386, 5.442], [4.66, 1.943, 6.416], [0.157, 7.94, 5.194], [6.974, 6.236, 5.913], [9.341, 10.344, 15.443], [0.772, 2.015, 9.95], [8.363, 2.642, 11.256], [1.915, 0.639, 7.652], [9.534, 1.0, 5.86], [1.792, 3.168, 7.781], [2.84, 7.321, 5.277], [8.152, 7.243, 8.475], [7.395, 0.229, 8.078], [2.162, 9.77, 5.391], [4.149, 7.168, 7.578], [7.429, 4.682, 5.595], [3.195, 5.057, 6.361], [1.643, 8.293, 5.774], [3.21, 1.839, 9.654], [5.287, 6.386, 9.798], [9.048, 9.944, 5.593], [7.467, 2.858, 7.508], [5.644, 2.804, 14.12], [0.734, 4.255, 11.511], [4.584, 2.062, 10.459], [4.41, 3.12, 7.505], [1.981, 0.748, 6.007], [0.685, 2.575, 11.528], [9.7, 2.074, 12.001], [5.43, 9.01, 8.9], [1.602, 1.74, 12.566], [7.337, 3.072, 5.9], [9.196, 7.953, 7.447], [1.437, 8.235, 7.371], [9.71, 8.753, 15.481], [4.15, 5.825, 16.74], [0.541, 8.625, 19.94], [2.237, 0.527, 23.378], [0.484, 6.925, 23.802], [3.933, 3.265, 20.076], [2.24, 9.773, 21.793], [7.5, 9.221, 20.224], [5.738, 9.781, 21.79], [9.236, 0.528, 23.376], [5.737, 7.254, 21.991], [9.322, 9.911, 19.606], [5.737, 0.53, 23.374], [4.068, 5.764, 19.641], [0.519, 0.605, 19.915], [5.737, 2.004, 21.984], [5.64, 9.651, 19.618], [7.488, 8.367, 22.274], [7.488, 4.485, 23.747], [5.737, 5.78, 23.379], [0.489, 3.113, 22.276], [3.988, 4.484, 23.75], [0.604, 3.333, 20.149], [7.585, 7.009, 17.446], [0.625, 2.091, 18.487], [4.284, 8.446, 11.943], [0.352, 5.862, 19.885], [5.885, 7.997, 18.154], [8.485, 2.371, 15.829], [0.487, 4.483, 23.747], [9.238, 7.249, 21.981], [2.359, 1.067, 18.28], [7.49, 6.927, 23.801], [8.948, 8.348, 18.394], [7.488, 3.117, 22.273], [2.237, 7.246, 21.988], [9.397, 5.931, 17.747], [3.986, 8.365, 22.278], [9.09, 4.704, 19.649], [7.488, 9.735, 23.749], [0.486, 9.732, 23.744], [7.505, 3.422, 20.208], [2.237, 1.996, 21.986], [2.916, 8.88, 17.68], [3.902, 8.455, 20.056], [3.985, 6.926, 23.806], [5.77, 4.464, 19.687], [9.238, 1.999, 21.986], [0.443, 8.442, 16.568], [2.052, 6.805, 15.024], [2.161, 4.78, 19.67], [3.987, 3.116, 22.275], [4.346, 1.816, 18.359], [7.278, 5.233, 16.312], [2.353, 10.034, 19.623], [2.237, 5.776, 23.379], [5.737, 4.532, 21.792], [3.987, 1.676, 23.802], [3.989, 9.734, 23.751], [2.634, 8.653, 15.601], [7.486, 1.678, 23.799], [9.235, 9.776, 21.791], [9.504, 3.454, 18.136], [4.019, 7.193, 18.236], [9.238, 4.526, 21.79], [0.487, 1.674, 23.805], [0.501, 1.813, 16.302], [0.235, 7.326, 18.379], [2.086, 10.134, 14.517], [9.237, 5.779, 23.373], [1.927, 3.788, 17.902], [0.488, 8.362, 22.273], [2.24, 4.525, 21.794], [9.018, 4.245, 16.346], [2.001, 6.35, 18.021], [4.051, 0.475, 20.017], [9.413, 6.825, 11.79], [0.635, 9.801, 12.124], [2.335, 1.818, 14.881], [5.13, 3.857, 15.849], [3.999, 1.953, 16.389], [3.11, 7.856, 9.767], [9.392, 0.75, 17.953], [2.154, 5.17, 16.266], [6.093, 0.21, 13.608], [5.903, 0.56, 18.326], [9.917, 5.416, 10.398], [2.941, 3.953, 14.963], [4.966, 3.68, 10.496], [0.135, 4.935, 15.375], [0.495, 6.379, 13.497], [7.316, 5.797, 19.233], [5.584, 8.866, 13.356], [10.309, 8.344, 14.032], [8.371, 7.904, 15.832]]}, "structure_after_r2SCAN": {"cell_angstrom": [10.5, 10.5, 29.0], "elements": "O O O O Si O O Si O Si O Si O O O O O Si Si O O Si Si Si O Si O O O Si O O O Si Si O O O Si O Si O O Si O Si O O Si O O O O O Si O O O O O O Si O Si Si O O O Si O O Si O O Hf O O O O O Hf O Hf Hf O O O Hf Hf O Hf Hf O O Hf Hf O O O O O O O O O Hf O O Hf Hf O O O O O O O Hf O O O Hf Hf Hf O Hf Hf O O O Hf O O O Hf O O O Hf O Hf O Hf O Sn O O O Dy Dy Dy O O O Sn O O Sn O O O Dy O Sn O O", "tags": "1110101011001110101010100111111101010000011100000000000110011100111100011122121222121121222221111111221212212122121121211121112222122112211121221111111111111111111111", "positions_angstrom": [[3.556, 5.861, 11.484], [5.697, 3.446, 17.579], [7.182, 1.838, 11.854], [5.884, 2.443, 5.466], [9.57, 1.172, 15.838], [0.564, 1.267, 5.381], [4.58, 1.574, 12.015], [8.22, 1.629, 8.266], [7.855, 7.989, 9.867], [4.324, 5.118, 10.229], [4.979, 0.571, 7.232], [3.121, 4.092, 7.649], [1.876, 7.8, 12.112], [1.039, 9.322, 9.898], [7.156, 7.931, 12.499], [8.508, 2.124, 5.227], [4.498, 8.456, 14.8], [9.2, 8.319, 5.844], [1.376, 8.05, 9.017], [8.0, 7.351, 5.238], [5.605, 1.054, 9.709], [5.835, 0.018, 8.485], [3.257, 7.479, 11.409], [1.862, 1.843, 8.744], [3.276, 1.653, 5.598], [4.657, 7.623, 8.983], [8.531, 2.011, 9.742], [3.259, 4.918, 9.029], [9.157, 9.493, 11.621], [8.392, 8.12, 11.444], [8.449, 4.207, 11.146], [8.824, 5.778, 8.778], [7.012, 6.582, 7.515], [5.984, 1.67, 12.907], [3.934, 6.487, 6.136], [0.837, 6.623, 9.509], [9.583, 1.3, 7.463], [5.411, 6.386, 5.442], [4.66, 1.943, 6.416], [0.157, 7.94, 5.194], [6.974, 6.236, 5.913], [9.453, 10.352, 14.928], [0.743, 2.068, 9.898], [8.417, 2.605, 11.225], [1.915, 0.639, 7.652], [9.534, 1.0, 5.86], [1.792, 3.168, 7.781], [2.84, 7.321, 5.277], [8.152, 7.243, 8.475], [7.395, 0.229, 8.078], [2.162, 9.77, 5.391], [4.149, 7.168, 7.578], [7.429, 4.682, 5.595], [3.195, 5.057, 6.361], [1.643, 8.293, 5.774], [3.191, 1.832, 9.68], [5.32, 6.361, 9.766], [9.048, 9.944, 5.593], [7.467, 2.858, 7.508], [5.976, 2.965, 13.796], [0.732, 4.325, 11.441], [4.574, 2.051, 10.464], [4.41, 3.12, 7.505], [1.981, 0.748, 6.007], [0.712, 2.642, 11.451], [9.768, 2.125, 12.007], [5.467, 8.999, 8.88], [1.726, 1.86, 12.398], [7.337, 3.072, 5.9], [9.196, 7.953, 7.447], [1.437, 8.235, 7.371], [9.756, 8.753, 15.084], [4.262, 5.821, 16.313], [0.642, 8.614, 19.486], [2.341, 0.512, 22.887], [0.588, 6.91, 23.311], [4.026, 3.268, 19.596], [2.344, 9.759, 21.303], [7.6, 9.238, 19.738], [5.842, 9.766, 21.3], [9.34, 0.513, 22.885], [5.841, 7.239, 21.5], [9.422, 9.887, 19.123], [5.841, 0.516, 22.884], [4.182, 5.77, 19.156], [0.613, 0.588, 19.422], [5.841, 1.989, 21.494], [5.747, 9.64, 19.128], [7.592, 8.353, 21.783], [7.592, 4.47, 23.256], [5.841, 5.765, 22.888], [0.593, 3.098, 21.785], [4.092, 4.47, 23.26], [0.712, 3.31, 19.661], [7.671, 6.996, 17.024], [0.73, 2.06, 18.007], [4.443, 8.461, 11.822], [0.452, 5.834, 19.443], [5.973, 7.984, 17.703], [8.598, 2.367, 15.335], [0.591, 4.468, 23.256], [9.342, 7.234, 21.49], [2.474, 1.064, 17.788], [7.594, 6.913, 23.31], [9.039, 8.272, 17.994], [7.592, 3.102, 21.782], [2.341, 7.231, 21.497], [9.496, 5.9, 17.288], [4.09, 8.351, 21.787], [9.197, 4.668, 19.172], [7.592, 9.72, 23.258], [0.59, 9.718, 23.254], [7.611, 3.41, 19.724], [2.341, 1.981, 21.496], [2.905, 8.871, 17.279], [4.002, 8.446, 19.579], [4.089, 6.911, 23.315], [5.877, 4.484, 19.221], [9.342, 1.984, 21.496], [0.473, 8.481, 16.197], [2.114, 6.763, 14.696], [2.287, 4.759, 19.207], [4.091, 3.102, 21.785], [4.484, 1.803, 17.886], [7.378, 5.237, 15.879], [2.451, 10.025, 19.137], [2.341, 5.762, 22.889], [5.841, 4.517, 21.302], [4.09, 1.661, 23.311], [4.093, 9.72, 23.26], [2.539, 8.652, 15.224], [7.59, 1.663, 23.309], [9.339, 9.762, 21.3], [9.601, 3.417, 17.658], [4.103, 7.215, 17.763], [9.342, 4.511, 21.299], [0.591, 1.66, 23.314], [0.601, 1.797, 15.838], [0.335, 7.279, 17.965], [2.079, 10.14, 14.106], [9.341, 5.764, 22.883], [2.05, 3.754, 17.436], [0.592, 8.348, 21.782], [2.343, 4.51, 21.304], [9.098, 4.224, 15.883], [2.103, 6.313, 17.592], [4.158, 0.462, 19.526], [9.418, 6.806, 11.694], [0.692, 9.813, 12.042], [2.47, 1.818, 14.519], [5.253, 3.929, 15.463], [4.183, 1.97, 15.93], [3.152, 7.852, 9.731], [9.489, 0.709, 17.449], [2.273, 5.12, 15.852], [6.092, 0.238, 13.667], [6.024, 0.535, 17.83], [9.868, 5.396, 10.314], [3.069, 3.96, 14.519], [4.964, 3.663, 10.508], [0.241, 4.887, 14.969], [0.634, 6.256, 13.145], [7.424, 5.795, 18.802], [5.666, 8.89, 13.304], [10.434, 8.258, 13.719], [8.388, 7.972, 15.438]]}, "notes_on_the_results": {"known_limit": "Where our DFT code holds a lanthanide's 4f shell in the core, it uses pslibrary's PAW files with an added f projector. That projector was set by agreement with VASP, so a repeat in VASP isn't wholly independent. "}, "run_times": ["melt and quench of 2 cells with the learned potential PET-MAD, 64 runs (166 atoms): 2,540 to 7,335 s each on 4 vCPUs (AMD EPYC, Intel Xeon).", "r²SCAN relaxation in our DFT code, 127 runs (166 atoms): 110 to 2,167 s each on 16 vCPUs (AMD EPYC, Intel Xeon).", "HSE06 single point in our DFT code, 3 runs (166 atoms): 571 to 743 s each on 16 vCPUs (AMD EPYC)."]}